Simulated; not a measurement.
{"material": "amorphous SiO₂/largely crystalline HfO₂ with an oxide layer of 75% W and 25% Pb", "family": "dipole layers between amorphous silica and largely crystalline hafnia", "design": {"dopant": "Pb", "codopant": "W", "share": 75}, "added_cations_1e14_per_cm2": {"Pb": 1.81, "W": 5.44}, "method": "Learned potentials made this structure. NEP89 quenched the two films, and PET-MAD relaxed them, and then, with every mass set to 25 u, melted the middle of the stack at 5000 K, held it at 3200 K for 4.5 ps, cooled it to 1400 K in 9 ps and then to 100 K, and relaxed it. r²SCAN at 500 eV (PAW, Γ point, dipole correction) then relaxed it for up to 12 steps, towards 0.12 eV/Å. Atoms tagged 0 stayed where the potentials put them, and those tagged 2 moved as one body. The undoped stacks' and crystalline oxides' values were calculated beforehand in the DFT code, with the same PAW files. A threshold shift is the vacuum step of a blank, which is the same stack with a layer of HfO₂, less this stack's.", "check_against_measurements": "This method missed its check: for six elements, differences between mean shifts were 0.32 V off, where 0.25 was allowed and predicting no change gives 0.44. That supports a large change's direction, and not its size. The other quantities are unchecked. No measured shift was compared for Pb. No measured shift was compared for W.", "limits": "There is no silicon channel, gate metal or fixed charge, and the layer was put at the interface by hand. The potentials have no explicit long-range electrostatics. PET-MAD's energies favour large dipoles more than r²SCAN's do, so it probably exaggerates differences between layers. The slab's free faces can set its gap. The melt's height is fixed by an assumed volume for each oxide, which the added thickness mostly repeats.", "note": "This is one small glass. Its step scatters from glass to glass by 0.6 to 1.2 V, depending on the layer, so only the mean of many is a prediction. A state's shares are as the DFT code divides it among the atoms, and another division would give other shares.", "zero_of_the_shifts": "The blank only adds HfO₂ to HfO₂, which should shift nothing, yet its vacuum step lies 0.26 ± 0.05 V from that of the stack with no layer, for an unknown cause. So the zero of these shifts is unsure by about that much, and those from the blank were mostly more negative than the measured ones.", "threshold_shift_of_all_cells_V": {"mean": -0.523, "standard_error": 0.065, "cells": 128, "mean_from_the_stack_with_no_layer": -0.258}, "r2SCAN": {"vacuum_step_hafnia_less_silica_eV": -1.131, "slab_gap_eV": 3.304, "highest_filled_state_shares": {"O": 0.85, "Si": 0.03, "Hf": 0.0, "W": 0.01, "Pb": 0.11}, "lowest_empty_state_shares": {"O": 0.4, "Si": 0.0, "Hf": 0.05, "W": 0.54, "Pb": 0.01}, "threshold_shift_V": -0.458, "largest_force_left_eV_per_angstrom": 0.108, "dopants": {"Pb": {"effective_coordination_number": 3.58, "oxygen_bond_angstrom": 2.405, "share_of_its_oxygens_on_Si": 0.2, "share_of_its_oxygens_on_Hf": 0.1}, "W": {"effective_coordination_number": 4.11, "oxygen_bond_angstrom": 1.798, "share_of_its_oxygens_on_Si": 0.04, "share_of_its_oxygens_on_Hf": 0.5}}, "Si_O_Si_bridges": 47, "oxygens_on_one_Si": 2, "O_O_bonds": 0}, "structure_from_the_learned_potentials": {"cell_angstrom": [10.5, 10.5, 30.0], "elements": "O Si O O Si O O O O O O O Si Si O O Si Si O O Si O O O O O O Si Si O Si Si O Si Si Si O Si O O O Si Si O O O O O Si Si O O Si Si O O O O O O Si O O O O Si O O O O Si O O O O Hf O O Hf O O O O O O O Hf O O O O O O Hf O O O O Hf O O O Hf Hf O O Hf Hf O O O O O O O O Hf O Hf O Hf Hf O Hf O Hf O Hf O Hf Hf O Hf O O Hf O Hf Hf O O Hf O Hf O W O W Pb O O W O O O O O O O O O O W O O O O O W Pb W O", "tags": "1110101000100111000001001001111110110001010111110001001000010100101100101222221122111122212121221122121111222111111212221222212121112121222112111111111111111111111111111111", "positions_angstrom": [[2.43, 5.461, 9.917], [1.837, 8.964, 11.528], [9.662, 2.229, 11.242], [10.174, 3.996, 5.001], [5.741, 1.677, 11.496], [6.128, 1.006, 5.479], [5.572, 1.622, 9.885], [4.032, 7.667, 8.102], [0.287, 7.834, 7.317], [8.171, 8.088, 7.666], [4.849, 0.452, 12.15], [9.475, 1.37, 5.392], [5.433, 10.312, 6.373], [3.536, 4.398, 9.278], [9.816, 8.488, 9.638], [9.091, 10.145, 11.455], [9.619, 8.668, 8.066], [2.504, 10.096, 6.634], [2.319, 4.42, 5.379], [2.261, 8.677, 5.832], [0.765, 8.012, 5.772], [6.832, 7.064, 9.697], [1.303, 0.606, 6.262], [10.314, 9.224, 5.161], [8.374, 7.582, 11.668], [5.412, 8.695, 6.055], [7.575, 3.194, 5.303], [2.372, 4.454, 11.221], [4.626, 9.38, 11.662], [4.998, 4.754, 9.908], [6.828, 7.228, 11.307], [8.557, 1.078, 10.975], [10.108, 4.236, 9.669], [4.936, 7.294, 6.798], [5.103, 4.693, 11.557], [9.998, 3.811, 11.239], [6.409, 2.52, 7.605], [6.594, 1.3, 8.666], [6.242, 6.45, 7.245], [2.969, 3.191, 10.29], [8.523, 5.543, 8.225], [9.548, 8.61, 11.23], [10.264, 0.127, 6.046], [8.04, 1.108, 9.407], [0.988, 4.058, 11.908], [3.274, 8.793, 12.37], [7.002, 4.105, 13.997], [5.926, 8.446, 11.899], [9.132, 2.937, 5.709], [0.816, 5.0, 5.633], [6.099, 10.469, 7.856], [2.172, 8.191, 10.123], [6.217, 2.586, 5.98], [9.75, 4.507, 8.098], [0.43, 8.244, 12.024], [9.269, 3.171, 7.313], [0.504, 5.069, 7.231], [4.152, 6.164, 5.921], [0.719, 6.55, 5.069], [4.44, 9.405, 10.047], [3.755, 4.588, 6.152], [3.59, 4.944, 12.209], [2.544, 9.824, 8.227], [3.454, 4.271, 7.716], [1.575, 0.037, 11.515], [7.463, 6.754, 8.238], [5.397, 3.162, 12.019], [7.276, 1.403, 11.906], [3.888, 0.28, 6.232], [4.923, 3.544, 5.653], [3.307, 8.72, 9.113], [9.679, 10.195, 7.508], [1.468, 0.612, 20.965], [2.83, 2.37, 22.979], [0.104, 2.362, 23.174], [4.234, 7.611, 23.469], [2.862, 0.613, 24.93], [8.114, 0.614, 24.931], [0.089, 4.066, 19.435], [8.06, 6.776, 14.143], [0.098, 5.858, 23.178], [8.108, 4.112, 24.945], [9.132, 5.419, 19.187], [1.4, 2.378, 19.212], [4.308, 2.355, 19.519], [5.536, 2.078, 15.322], [9.481, 4.108, 23.47], [2.858, 4.11, 24.94], [0.423, 0.607, 24.989], [1.487, 4.132, 20.996], [2.821, 5.856, 22.982], [3.497, 0.091, 15.156], [8.071, 5.856, 22.984], [8.129, 5.762, 20.779], [8.081, 2.372, 22.984], [0.105, 9.356, 23.17], [6.828, 0.902, 20.583], [3.998, 7.54, 21.315], [1.572, 2.361, 24.562], [8.111, 7.609, 24.935], [1.528, 7.593, 20.604], [5.669, 7.616, 24.999], [5.013, 7.602, 19.497], [0.074, 0.708, 19.366], [0.017, 1.337, 14.383], [6.289, 3.611, 18.017], [4.234, 4.112, 23.469], [6.823, 2.364, 24.566], [5.35, 9.361, 23.178], [9.306, 2.396, 19.302], [9.33, 0.644, 21.341], [3.938, 5.746, 19.242], [8.869, 7.638, 21.236], [9.372, 4.09, 21.356], [3.837, 9.358, 19.392], [0.419, 7.61, 24.994], [5.32, 4.231, 19.628], [5.674, 0.612, 24.992], [9.486, 7.607, 23.466], [5.667, 4.112, 24.998], [8.116, 9.493, 20.736], [4.24, 0.614, 23.466], [2.859, 7.609, 24.937], [6.818, 5.862, 24.57], [5.355, 2.365, 23.177], [8.124, 2.389, 20.907], [5.347, 5.864, 23.183], [2.504, 9.396, 20.884], [2.828, 9.36, 22.981], [2.614, 5.798, 20.836], [6.709, 3.594, 16.118], [0.103, 0.866, 17.241], [1.571, 9.357, 24.562], [6.387, 6.192, 19.884], [8.08, 9.36, 22.982], [2.664, 2.379, 20.803], [0.417, 4.108, 24.996], [9.491, 0.609, 23.464], [6.821, 9.361, 24.564], [1.31, 5.791, 19.052], [9.052, 9.878, 19.108], [1.567, 5.856, 24.566], [4.001, 4.16, 21.332], [5.143, 0.442, 19.637], [1.208, 9.419, 19.059], [1.13, 4.356, 15.773], [6.344, 9.046, 19.892], [8.481, 5.081, 14.083], [7.776, 8.011, 16.223], [2.39, 5.632, 15.992], [6.197, 5.837, 11.929], [4.089, 6.583, 16.319], [10.281, 7.559, 17.504], [2.028, 2.962, 15.333], [10.425, 4.778, 14.471], [8.187, 2.045, 16.029], [6.232, 9.665, 15.239], [9.023, 9.74, 15.513], [2.624, 7.6, 17.473], [4.225, 7.463, 14.886], [6.833, 3.924, 20.88], [3.981, 0.556, 21.339], [9.567, 0.897, 15.797], [0.291, 4.004, 17.274], [9.023, 4.641, 12.245], [5.218, 7.52, 17.441], [8.325, 4.85, 15.933], [5.138, 5.143, 16.055], [5.097, 0.393, 15.797], [2.211, 1.295, 13.21], [1.172, 7.61, 18.517], [5.219, 0.379, 17.596]]}, "structure_after_r2SCAN": {"cell_angstrom": [10.5, 10.5, 30.0], "elements": "O Si O O Si O O O O O O O Si Si O O Si Si O O Si O O O O O O Si Si O Si Si O Si Si Si O Si O O O Si Si O O O O O Si Si O O Si Si O O O O O O Si O O O O Si O O O O Si O O O O Hf O O Hf O O O O O O O Hf O O O O O O Hf O O O O Hf O O O Hf Hf O O Hf Hf O O O O O O O O Hf O Hf O Hf Hf O Hf O Hf O Hf O Hf Hf O Hf O O Hf O Hf Hf O O Hf O Hf O W O W Pb O O W O O O O O O O O O O W O O O O O W Pb W O", "tags": "1110101000100111000001001001111110110001010111110001001000010100101100101222221122111122212121221122121111222111111212221222212121112121222112111111111111111111111111111111", "positions_angstrom": [[2.458, 5.429, 9.932], [1.841, 8.912, 11.499], [9.705, 2.162, 11.2], [10.174, 3.996, 5.001], [5.767, 1.64, 11.497], [6.128, 1.006, 5.479], [5.579, 1.605, 9.89], [4.032, 7.667, 8.102], [0.287, 7.834, 7.317], [8.171, 8.088, 7.666], [4.88, 0.406, 12.145], [9.475, 1.37, 5.392], [5.433, 10.312, 6.373], [3.563, 4.378, 9.276], [9.82, 8.46, 9.636], [9.089, 10.101, 11.443], [9.619, 8.668, 8.066], [2.504, 10.096, 6.634], [2.319, 4.42, 5.379], [2.261, 8.677, 5.832], [0.765, 8.012, 5.772], [6.835, 7.05, 9.7], [1.303, 0.606, 6.262], [10.314, 9.224, 5.161], [8.385, 7.542, 11.679], [5.412, 8.695, 6.055], [7.575, 3.194, 5.303], [2.409, 4.398, 11.21], [4.634, 9.338, 11.65], [5.026, 4.728, 9.907], [6.842, 7.191, 11.31], [8.574, 1.035, 10.952], [10.129, 4.207, 9.651], [4.936, 7.294, 6.798], [5.128, 4.654, 11.558], [10.046, 3.738, 11.201], [6.409, 2.52, 7.605], [6.594, 1.3, 8.666], [6.242, 6.45, 7.245], [3.01, 3.153, 10.263], [8.523, 5.543, 8.225], [9.555, 8.569, 11.228], [10.264, 0.127, 6.046], [8.041, 1.084, 9.393], [1.033, 3.962, 11.876], [3.275, 8.756, 12.348], [7.096, 3.956, 13.911], [5.932, 8.407, 11.887], [9.132, 2.937, 5.709], [0.816, 5.0, 5.633], [6.099, 10.469, 7.856], [2.185, 8.139, 10.099], [6.217, 2.586, 5.98], [9.75, 4.507, 8.098], [0.442, 8.198, 12.008], [9.269, 3.171, 7.313], [0.504, 5.069, 7.231], [4.152, 6.164, 5.921], [0.719, 6.55, 5.069], [4.44, 9.391, 10.042], [3.755, 4.588, 6.152], [3.613, 4.884, 12.212], [2.544, 9.824, 8.227], [3.454, 4.271, 7.716], [1.578, -0.02, 11.451], [7.463, 6.754, 8.238], [5.416, 3.123, 12.016], [7.304, 1.372, 11.894], [3.888, 0.28, 6.232], [4.923, 3.544, 5.653], [3.307, 8.715, 9.104], [9.679, 10.195, 7.508], [1.576, 0.322, 20.83], [2.937, 2.072, 22.831], [0.212, 2.064, 23.026], [4.341, 7.314, 23.321], [2.97, 0.315, 24.782], [8.221, 0.316, 24.782], [0.176, 3.774, 19.322], [8.2, 6.617, 14.162], [0.205, 5.56, 23.03], [8.215, 3.815, 24.797], [9.245, 5.151, 19.053], [1.5, 2.086, 19.079], [4.406, 2.066, 19.387], [5.633, 1.85, 15.147], [9.588, 3.811, 23.322], [2.965, 3.812, 24.792], [0.531, 0.309, 24.841], [1.599, 3.843, 20.862], [2.929, 5.558, 22.834], [3.554, -0.092, 14.96], [8.179, 5.558, 22.836], [8.222, 5.471, 20.632], [8.188, 2.074, 22.836], [0.212, 9.059, 23.022], [6.936, 0.604, 20.414], [4.11, 7.243, 21.163], [1.679, 2.063, 24.414], [8.218, 7.312, 24.787], [1.635, 7.3, 20.474], [5.777, 7.318, 24.851], [5.119, 7.316, 19.344], [0.172, 0.416, 19.235], [0.121, 1.172, 14.264], [6.379, 3.294, 17.882], [4.341, 3.815, 23.321], [6.93, 2.066, 24.418], [5.458, 9.063, 23.029], [9.403, 2.102, 19.163], [9.438, 0.344, 21.182], [4.038, 5.456, 19.078], [8.955, 7.347, 21.087], [9.479, 3.792, 21.206], [3.941, 9.072, 19.248], [0.527, 7.312, 24.846], [5.421, 3.947, 19.483], [5.781, 0.315, 24.844], [9.593, 7.31, 23.318], [5.774, 3.815, 24.85], [8.21, 9.201, 20.574], [4.347, 0.317, 23.317], [2.966, 7.312, 24.789], [6.925, 5.564, 24.421], [5.462, 2.067, 23.028], [8.218, 2.09, 20.763], [5.455, 5.566, 23.035], [2.615, 9.106, 20.743], [2.936, 9.062, 22.833], [2.728, 5.506, 20.69], [6.798, 3.346, 15.997], [0.187, 0.603, 17.104], [1.678, 9.059, 24.414], [6.484, 5.9, 19.737], [8.188, 9.062, 22.834], [2.77, 2.087, 20.657], [0.524, 3.81, 24.848], [9.598, 0.311, 23.316], [6.928, 9.064, 24.416], [1.418, 5.51, 18.917], [9.157, 9.568, 18.948], [1.674, 5.559, 24.418], [4.114, 3.877, 21.184], [5.238, 0.155, 19.48], [1.306, 9.121, 18.935], [1.236, 4.078, 15.697], [6.454, 8.759, 19.699], [8.582, 4.911, 14.068], [7.865, 7.876, 16.177], [2.48, 5.366, 15.906], [6.222, 5.797, 11.934], [4.188, 6.316, 16.19], [10.416, 7.271, 17.324], [2.148, 2.68, 15.298], [10.517, 4.487, 14.404], [8.27, 1.787, 15.909], [6.289, 9.445, 15.096], [9.119, 9.52, 15.317], [2.751, 7.345, 17.355], [4.32, 7.169, 14.74], [6.941, 3.629, 20.722], [4.094, 0.257, 21.19], [9.664, 0.669, 15.653], [0.365, 3.718, 17.172], [9.08, 4.568, 12.203], [5.337, 7.251, 17.286], [8.423, 4.593, 15.894], [5.217, 4.862, 15.941], [5.149, 0.18, 15.629], [2.288, 1.242, 13.097], [1.276, 7.318, 18.376], [5.238, 0.151, 17.428]]}, "run_times": ["melt and quench of 2 cells with the learned potential PET-MAD, 64 runs (172 atoms): 2,232 to 5,396 s each on 4 vCPUs (AMD EPYC, Intel Xeon).", "r²SCAN relaxation, 128 runs (172 atoms): 120 to 1,000 s each on 16 vCPUs (AMD EPYC, Intel Xeon).", "HSE06 single point, 4 runs (172 atoms): 479 to 562 s each on 16 vCPUs (AMD EPYC)."]}